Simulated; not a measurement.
{"fragment": "SiCl3I", "formula": "SiCl3I", "face": "NbSi₂(10-12)", "about": "Part of a network of reactions for the thermal atomic layer deposition of NbSi2 on itself. The slab was cut from the crystal at rev-vdW-DF2's lattice (a = 4.810, c = 6.607 Å), and is 7.6 Å thick, with its lowest 52% of atoms held and Si outermost. In rev-vdW-DF2 it had the lowest surface energy, by only 1 to 3%, of 24 endings of 6 low-index faces that aren't polar, each in its smallest cell, at chemical potentials midway between those of the film's equilibria with its two neighbouring solids. In rev-vdW-DF2's tests of this slab with Cl, CO and an adatom, a finer k-mesh than the energies' moved an energy of adsorption by up to 0.006 eV (0.5%), a wider cell (where the site was the same) by 0.01 eV (1.0%), and more held layers by 0.03 eV (2.5%), where the percentages are of those energies' mean size.", "method": "Plane-wave PAW DFT. rev-vdW-DF2 made the structures and vibrations, from starts that learned potentials proposed, and r²SCAN+rVV10, optB88-vdW and RPBE are single points on those structures. optB88-vdW is close kin to rev-vdW-DF2, so their agreement shows little, and RPBE has no dispersion, so it binds large fragments too weakly. A star marks what is adsorbed. Each fragment is alone in its cell on a clean face, where a film that grows is crowded and rough. Energies are electronic, with no zero-point energy unless they say so. The slab is Nb27Si60, with its lowest 45 atoms held, in a cell of 1.53 nm² by 27.5 Å, with a dipole correction. Its k-mesh is 2×2 shifted for structures and 3×3 shifted for energies, which are extrapolated from a Gaussian smearing of 0.2 eV. Each energy had a search for lower electronic states. rev-vdW-DF2's also tested for a magnet, and the other methods have spin only where it found one. Free molecules and solids were relaxed in rev-vdW-DF2 too, in cells and meshes of their own, and each method has one cutoff for them and the slab. Atoms count as bonded within 1.22 times the sum of their covalent radii plus 0.1 Å, and hollows of different stacking aren't told apart. Wavenumbers are with the slab held still, so by the reduced mass the stretch of a bond to one of its atoms is too low, by up to about half where that atom is much the lighter.", "search": "The learned potential PET-MAD relaxed 112 starts, which were made by bringing the free molecule down onto the face, so a form that lies behind a barrier isn't among them. It then tried 96 changes to the lowest. Another learned potential relaxed 144 more starts. DFT relaxed 5 of the proposed structures.", "known_errors": ["Against 9 binding energies of H, O and small molecules on Ru, Rh and Ir, derived from measurements, the mean absolute error was 0.33 eV (29% of the mean size) in rev-vdW-DF2, 0.49 (43%) in r²SCAN+rVV10, 0.33 (29%) in optB88-vdW and 0.29 (25%) in RPBE. In rev-vdW-DF2, all of them were too strong. RPBE's error is mostly that of NH₃ and two alkanes, which it binds too weakly or not at all. In rev-vdW-DF2, 7 differences between them of over 0.2 eV (0.61 on average) were 25% off, and 100% had the right sign. So rev-vdW-DF2 missed our pass mark (0.2 eV and 25%, with differences under 50% off and 85% right in sign). Trends between faces are barely tested. No measured case had a halogen, a precursor or a large ligand, or was on Mo or a compound.", "A random 75 early fragments were searched again, about three times as hard and from another seed. In rev-vdW-DF2 that found a state over 0.1 eV lower (3% of a mean formation energy) in 6 of them, by at most 0.8 eV. The larger ones among them had had about 50 to 65 starts on PET-MAD, where later ones have 112."], "adsorption_energy_eV": {"reaction": "SiCl3I(g) → SiCl3I*", "rev-vdW-DF2": -0.57, "r²SCAN+rVV10": -0.56, "optB88-vdW": -0.62, "RPBE": 0.27, "range": "0.89 eV, 176% of their mean size (0.06 eV without RPBE)", "signs": "differ, but only by RPBE's"}, "formation_energy_eV": {"reaction": "3 HCl(g) + SiH4(g) + HI(g) → SiCl3I* + 4 H2(g)", "rev-vdW-DF2": -3.57, "r²SCAN+rVV10": -3.7, "optB88-vdW": -3.72, "RPBE": -2.34, "range": "1.38 eV, 41% of their mean size (0.15 eV without RPBE)", "signs": "agree"}, "desorption": {"about": "Whole, by detailed balance with an ideal gas, assuming that every collision sticks with no barrier, on 15 sites a nm². It may react sooner. The adsorbate's atoms vibrate harmonically on a rigid slab, with imaginary modes and those under 50 cm⁻¹ raised to that, which understates the entropy of what is loosely bound.", "°C": [200, 300, 400], "rev-vdW-DF2_zero_point_change_on_adsorbing_eV": 0.01, "free_energy_of_adsorption_at_10_Pa_eV": {"rev-vdW-DF2": [0.7, 0.95, 1.2], "r²SCAN+rVV10": [0.71, 0.96, 1.21], "optB88-vdW": [0.65, 0.9, 1.14]}, "log10_rate_constant_per_s": {"rev-vdW-DF2": [11.2, 12.0, 12.6], "r²SCAN+rVV10": [11.3, 12.1, 12.7], "optB88-vdW": [10.6, 11.5, 12.2], "range": [0.7, 0.6, 0.5]}, "unbound_at_this_structure_or_too_weakly_bound_for_a_rate_in": ["RPBE"]}, "in_rev-vdW-DF2": {"bonded": "I to 1 Nb", "bonds_to_the_slab_Å": {"I5–Nb(s)": [3.03]}, "own_bonds_Å": {"Cl1–Si2": 2.04, "Si2–Cl3": 2.05, "Si2–Cl4": 2.05, "Si2–I5": 2.54}, "bader_charge_e": -0.08, "bader_charges_e": {"Cl1": -0.72, "Si2": 2.38, "Cl3": -0.73, "Cl4": -0.71, "I5": -0.3}, "work_function_eV": {"clean": 4.98, "with_it": 4.7}, "d_band_centre_of_the_bonded_atoms_when_clean_eV": 0.64, "largest_move_of_a_slab_atom_Å": 0.11, "wavenumbers_cm-1": "12 23 27 36 42 62 100 110 129 172 175 278 463 566 572", "poses_and_their_eV_above_it_on_the_structures_mesh": [["I to 1 Nb", 0.0], ["I to 1 Nb", 0.02], ["I to 1 Nb", 0.06]], "structure_Å": "Cl1 0.00 0.00 3.70; Si2 -0.18 -2.04 3.71; Cl3 1.52 -2.87 2.94; Cl4 -0.46 -2.69 5.63; I5 -2.16 -2.80 2.32; Nb(s) -1.59 -2.85 -0.65"}, "run_times": ["a search for a fragment's poses with the learned potential PET-MAD (92 atoms): 563 s on 16 vCPUs (AMD EPYC).", "relaxations with a learned potential, and not DFT (92 atoms): 19 s on one shared H100.", "rev-vdW-DF2 relaxation of a slab, 6 runs (87 to 92 atoms): 33 to 155 s each on 16 vCPUs (AMD EPYC).", "rev-vdW-DF2 single point on a slab, with a search for lower electronic states, 3 runs (87 to 92 atoms): 26 to 355 s each on 16 vCPUs (AMD EPYC).", "r²SCAN+rVV10 single point on a slab, with a search for lower electronic states, 2 runs (87 to 92 atoms): 167 to 245 s each on 16 vCPUs (AMD EPYC).", "optB88-vdW single point on a slab, with a search for lower electronic states, 2 runs (87 to 92 atoms): 35 to 63 s each on 16 vCPUs (AMD EPYC).", "RPBE single point on a slab, with a search for lower electronic states, 2 runs (87 to 92 atoms): 40 to 49 s each on 16 vCPUs (AMD EPYC).", "rev-vdW-DF2 force constants of an adsorbate by finite differences in the DFT code (92 atoms): 464 s on 16 vCPUs (AMD EPYC)."]}